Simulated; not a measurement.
{"formula": "La5Si2P2", "space_group": "Cmce", "property": "surface energy and work function", "of": {"face": "(1 1 0)", "terminations": ["La, with La at 0.23 Å and Si at 0.78 Å beneath it as cut", "La, with Si at 0.54 Å beneath it as cut"]}, "method": {"name": "r²SCAN+rVV10 on a slab", "program": "dft", "known_error": "In our r²SCAN tests on four faces of Fe and Ni, work functions were 0.25 to 1.0 eV too low, and Fe's mean surface energy matched measurement; other magnets' are untested."}, "notes": ["The slab was started in the crystal's magnetic order, and no other was tried at the face.", "The surface stress is rough: in our test on one face of a metal, it went from 0.8 to 1.9 N/m with the mesh and the thickness.", "The cut breaks 11.7 La–La (3.49 to 3.90 Å), 10.2 La–P (3.02 to 3.12 Å), 8.8 La–Si (3.17 to 3.25 Å) and 1.5 Si–Si (2.50 Å) bonds per nm², for the two new faces together.", "The slab's two sides differ, so its energy and stress are their means, and any pair of numbers is in the order of the terminations.", "The slab is bare and stoichiometric. A learned potential (PET-OMat) chose its cut and starting positions, from which r²SCAN+rVV10 relaxed it, with its middle held. A reconstruction may have been missed, and no other thickness was tried."], "caution": "The crystal's structure or ground state is in some doubt; see the notes after the results.", "values": {"mean_surface_energy_J_per_m2": 1.18, "work_function_eV": [2.57, 2.88], "mean_tensile_surface_stress_averaged_over_directions_N_per_m": 1.4, "outer_atoms_move_out_from_slab_middle_A": [{"La": 0.03}, {"La": -0.29}]}, "structure": {"cell": {"a": 15.098, "b": 7.925, "c": 8.039}, "sites": [["La", "4a", 0, 0, 0], ["La", "16g", 0.1428, 0.1762, 0.3305], ["Si", "8f", 0, 0.1107, 0.6109], ["P", "8d", 0.2, 0, 0]], "relaxed_in": "r²SCAN+rVV10", "starting_structure": "a calculated one from the Alexandria database", "slab": {"atoms": 36, "thickness_A": 14.0, "surface_cell": {"a": 8.04, "b": 8.53, "gamma": 90.0}}}, "ground_state": {"method": "r²SCAN+rVV10", "program": "dft", "energy_above_hull_meV_per_atom": 14, "magnetic_order": "ferromagnetic", "kind_of_order_is_decided_in_this_method": false}, "notes_on_the_results": {"notes": ["Another cut of this face gives 1.16 J/m².", "The remaining notes are on the crystal's structure and ground state.", "The magnetic order is undecided, since the lowest states are too close to rank with confidence. DFT often gives a metal weak moments that the real one lacks, so this one's may not be real."]}, "run_times": {"this_property": ["The learned potential PET-OMat, first guess at the structure, which DFT may not use (18 atoms): 9 s on 4 vCPUs (Intel Xeon).", "The learned potential PET-OMat, screening and relaxations of candidate slabs, 3 runs (at most 96 atoms): from 56 s (1 face) to 4.1 min (13 faces) on 16 vCPUs (AMD EPYC), summing to 6.8 min.", "r²SCAN+rVV10 relaxation in a fixed cell, 6 runs (spin-polarised, cell with vacuum): from 2.3 min (36 atoms, 25 k-points, 4 steps) to 38 min (72 atoms, 15 k-points, 7 steps) on 16 vCPUs (Intel Xeon), summing to 70 min.", "r²SCAN+rVV10 single point, 9 runs: from 47 s (18 atoms, 441 k-points) to 19 min (72 atoms, 28 k-points, spin-polarised, cell with vacuum) on 16 vCPUs (Intel Xeon), summing to 58 min.", "Together these used 36 vCPU-hours.", "These runs were for 4 cuts of its faces together."]}}